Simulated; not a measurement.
{"formula": "Na3Ni2SnO6", "space_group": "P-1", "property": "magnetic ground state among collinear orders", "method": {"name": "r²SCAN+U (U = 2.4 eV on Ni)", "program": "dft", "known_error": "On oxides and halides with a U in our tests, it told rightly whether a magnet has a net moment or is an antiferromagnet in 158 of 184, missed measured ordered moments by 0.3 μB on average, and gave an order to 10 of 11 that really have none. Its competing phases and elements may have used any of our builds. Put on one zero, their energies agreed within 0.13 meV per atom in nine of ten, but about one magnetic run in fifty ended in another state."}, "notes": ["The moments are spins alone, and a site's is that within a sphere whose radius is about 0.4 of its atom's shortest bond.", "A label such as Ni1 counts that element's sites, in the structure's order.", "The values with spin–orbit coupling rest on a further run, with no atom moved and the spins started along c. All the others leave it out.", "In our tests on oxides of divalent Mn or Ni, the gap in r²SCAN with a U was mostly too narrow, by up to 1.8 eV."], "caution": "Some of these results are doubtful; see the notes after them.", "values": {"magnetic_order": "ferromagnetic", "kind_of_order_is_decided_in_this_method": false, "net_moment_μB_per_formula_unit": 3.0, "magnetisation_T": 0.27, "site_moments_μB": {"Ni1": 1.67, "Ni2": 1.08, "O1": 0.11, "O3": 0.11}, "with_spin_orbit": {"sizes_of_spin_moments_μB": {"Ni": {"from": 1.08, "to": 1.67}}, "net_spin_moment_μB_per_formula_unit": 3.0}, "without_it_on_the_same_k_points": {"sizes_of_spin_moments_μB": {"Ni": {"from": 1.08, "to": 1.67}}, "net_spin_moment_μB_per_formula_unit": 3.0}, "list_of_orders_from_another_structure_or_filling": [{"order": "parallel spins", "energy_meV_per_magnetic_atom": 0}, {"order": "spins opposed in none of the Ni–Ni pairs at 3.05 Å, none at 5.24 Å and all at 5.59 Å", "energy_meV_per_magnetic_atom": 1.6}, {"order": "spins opposed in 2/3 of the Ni–Ni pairs at 3.05 Å, all at 5.24 Å and all at 5.59 Å", "energy_meV_per_magnetic_atom": 8.0}, {"order": "spins opposed in 2/3 of the Ni–Ni pairs at 3.05 Å, all at 5.24 Å and half at 5.59 Å", "energy_meV_per_magnetic_atom": 8.4}, {"order": "spins opposed in all of the Ni–Ni pairs at 3.05 Å, none at 5.24 Å and all at 5.59 Å", "energy_meV_per_magnetic_atom": 61}]}, "structure": {"cell": {"a": 5.248, "b": 5.25, "c": 10.818, "alpha": 80.02, "beta": 85.78, "gamma": 61.43}, "sites": [["Na", "1a", 0, 0, 0], ["Na", "1g", 0, 0.5, 0.5], ["Na", "2i", 0.3457, 0.3285, 0.9983], ["Na", "2i", 0.3481, 0.8245, 0.5003], ["Ni", "2i", 0.3312, 0.5824, 0.2498], ["Ni", "2i", 0.3324, 0.0824, 0.7498], ["Sn", "2i", 0.0039, 0.2543, 0.2495], ["O", "2i", 0.0033, 0.6144, 0.1412], ["O", "2i", 0.0217, 0.1106, 0.651], ["O", "2i", 0.3264, 0.2169, 0.3574], ["O", "2i", 0.3279, 0.7377, 0.849], ["O", "2i", 0.33, 0.435, 0.6518], ["O", "2i", 0.3501, 0.9529, 0.1521]], "relaxed_in": "r²SCAN+U (U = 2.4 eV on Ni)", "starting_structure": "a calculated one from the Alexandria database"}, "ground_state": {"method": "r²SCAN+U", "program": "dft", "energy_above_hull_meV_per_atom": 11}, "notes_on_the_results": {"notes": ["By their coarse meshes of k-points, the list's energies can be several meV off.", "The runs in the list of orders had another structure, spin state or filling of the orbitals than the ground state, so their energies don't measure the coupling of its spins.", "The crystal's relaxation began in space group C2/m with 12 atoms in the primitive cell, and didn't keep that symmetry.", "The magnetic order is undecided, since the lowest states are too close to rank with confidence. One of them has opposed spins and no net moment, and the values are for another.", "This is the lowest state found from 14 collinear starts. The list's distances and energies, per Ni, are from rougher runs with fewer k-points, on the structure to which parallel spins first relaxed. With the two compared states relaxed and with the full k-points, the best other state (spins opposed in 2/3 of the pairs at 3.05 Å, all at 5.24 Å and half at 5.59 Å) lies within 0.1 meV per Ni of it. The best other state turns over less often than the simplest orders do, as with two layers up and two down, or unevenly, as with one spin in four. Against parallel spins, the lowest of the simplest lies at +8.0 meV per Ni in the rougher runs. The list leaves out further states, from +9.2 up.", "Parallel spins gain 45 meV per Ni by a distortion that changes the crystal's symmetry, to which an opposed order led, and the comparison allows for that.", "The electrons with a U may settle in several states, and this is the lowest that a search found in this cell."]}}